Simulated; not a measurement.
{"formula": "Sr2ZnAs2", "space_group": "Ibam", "property": "dielectric response", "method": {"name": "r²SCAN perturbation theory for the field, and r²SCAN+rVV10 finite displacements for the vibrations, at 0 K", "program": "dft", "known_error": "In our tests against measurements, in r²SCAN, electronic permittivities of main-group and closed-shell compounds were typically 4% too high (65 crystals), and static ones under 20 were 4% off (85, mostly measured at room temperature)."}, "notes": ["In our tests on crystals that have gaps under 1.5 eV and no Pb or Bi, the electronic permittivity was up to 40% off.", "The indices and the reflectance, at normal incidence, hold well below the gap and above the vibrations, and the polarisability is by Clausius and Mossotti's relation. A single permittivity is a mean over directions, and the single index and the reflectance follow from the mean electronic permittivity. The principal indices are listed lowest first, and the birefringence is their spread.", "Tensors have x along a and y in the plane of a and b, and a Born tensor is that of the atom at its site's listed position, with a row for each direction of the field.", "The listed frequencies are harmonic, at Γ and transverse, with each degenerate set given once. Stability away from Γ wasn't calculated."], "caution": "Some of these results are doubtful; see the notes after them.", "values": {"static_permittivity": 17.7, "electronic_permittivity": 8.68, "ionic_permittivity": 8.99, "refractive_index": 2.95, "principal_refractive_indices": [2.856, 2.891, 3.087], "birefringence": 0.231, "reflectance_below_the_gap": 0.243, "electronic_polarisability_Å3_per_formula_unit": 22.8, "static_permittivity_tensor": [[17.3, 0, 0], [0, 14.9, 0], [0, 0, 20.8]], "electronic_permittivity_tensor": [[8.16, 0, 0], [0, 8.36, 0], [0, 0, 9.53]], "born_charges_e": [{"site": "Sr", "mean": 2.39, "tensor": [[2.41, 0.52, 0], [0.04, 2.36, 0], [0, 0, 2.39]]}, {"site": "Zn", "mean": 1.73, "tensor": [[1.39, 0, 0], [0, 1.33, 0], [0, 0, 2.48]]}, {"site": "As", "mean": -3.25, "tensor": [[-3.11, -0.56, 0], [-0.58, -3.02, 0], [0, 0, -3.63]]}], "infrared_active_frequencies_cm-1": [83, 99, 116, 119, 120, 151, 154, 160, 191, 194], "permittivity_that_each_adds": [0.03, 0.37, 2.03, 0.07, 2.21, 1.36, 0.63, 1.72, 0.19, 0.39], "other_optical_frequencies_cm-1": [85, 87, 93, 96, 105, 106, 109, 115, 122, 123, 138, 146, 163, 173, 175, 187, 212], "highest_polar_longitudinal_frequency_cm-1": 219}, "structure": {"cell": {"a": 6.569, "b": 12.768, "c": 6.334}, "sites": [["Sr", "8j", 0.1949, 0.3605, 0], ["Zn", "4a", 0, 0, 0.25], ["As", "8j", 0.2118, 0.1131, 0]], "relaxed_in": "r²SCAN+rVV10", "starting_structure": "a guess, made by putting other elements into another crystal's structure, and relaxing or resizing it with learned potentials"}, "ground_state": {"method": "r²SCAN+rVV10", "program": "dft", "energy_above_hull_meV_per_atom": 0, "magnetic_order": "none"}, "notes_on_the_results": {"notes": ["The least direct gap is only 1.14 eV in r²SCAN+rVV10, whose gaps are usually too narrow, so the electronic permittivity and the figures that grow with it may be too large. In our tests r²SCAN's ε∞ was 7% above measurement in GaAs, but 29% in Cu₂O, whose band edge has d states.", "Of the 8.99 that the ions add to the mean permittivity, 2.21 comes from the vibration at 120 cm⁻¹ (kinetic energy 66% As and 33% Sr), 2.03 from that at 116 cm⁻¹ (55% Sr, 30% As and 15% Zn) and 1.72 from that at 160 cm⁻¹ (68% Zn and 32% As). The lowest vibration that adds 0.1 or more is at 99 cm⁻¹ (81% Sr and 11% As), and adds 0.37. The polar vibrations' mean frequency, weighted by what each adds and taken over inverse squares, is 132 cm⁻¹.", "The lowest optical vibration's kinetic energy is 74% Sr and 16% Zn, and the highest one's 55% Zn and 36% As.", "The structure's symmetry forbids piezoelectricity.", "The remaining notes are on the crystal's structure and ground state.", "At its size, the gap in r²SCAN+rVV10 is typically 20 to 40% too narrow, by our tests, and can be under half the real one."]}, "run_times": {"this_property": ["r²SCAN+rVV10 finite-difference Γ-point phonons with their ground state (10 atoms, 96 k-points): 93 s on 16 vCPUs (Intel Xeon).", "r²SCAN DFPT permittivity and Born charges with their ground state (10 atoms, 96 k-points, further k-points of its own for the field's response): 49 s on 16 vCPUs (AMD EPYC).", "Together these used 38 vCPU-minutes."]}}